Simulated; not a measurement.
{"formula": "C7H7BrN2O", "space_group": "P-1", "property": "spin–orbit splittings at the band edges", "method": {"name": "r²SCAN with spin–orbit coupling", "program": "dft", "known_error": "In our tests on 11 semiconductors with no atom heavier than tellurium, r²SCAN's split-off energies were typically 5% under the measured ones (in Carrier and Wei, arXiv:cond-mat/0403409), while its gaps are usually too narrow, and its spin splittings have had only one test against measurement (Sakano et al., arXiv:1205.3005)."}, "notes": ["The bands, and so the gap, were made self-consistent with spin–orbit coupling, with no atom moved.", "The crystal has an inversion, which with time reversal keeps every level twofold, so no band's spins are split.", "The remaining notes are on the crystal's structure and ground state.", "In a crystal of molecules, the gap in r²SCAN+rVV10 was typically 35 to 45% narrower than by G₀W₀ in our tests."], "structure": {"cell": {"a": 7.115, "b": 7.655, "c": 8.207, "alpha": 66.23, "beta": 66.46, "gamma": 72.45}, "sites": [["C", "2i", 0.1271, 0.3328, 0.3037], ["C", "2i", 0.1711, 0.1795, 0.0685], ["C", "2i", 0.1773, 0.2365, 0.4868], ["C", "2i", 0.2293, 0.0115, 0.0244], ["C", "2i", 0.2594, 0.0068, 0.3484], ["C", "2i", 0.3065, 0.84, 0.1439], ["C", "2i", 0.3237, 0.8348, 0.3082], ["H", "2i", -0.0386, 0.3905, 0.3269], ["H", "2i", 0.1159, 0.3194, 0.9816], ["H", "2i", 0.2168, 0.016, 0.8958], ["H", "2i", 0.2176, 0.4479, 0.2066], ["H", "2i", 0.2901, 0.9318, 0.6124], ["H", "2i", 0.3582, 0.7094, 0.1053], ["H", "2i", 0.3859, 0.7042, 0.402], ["O", "2i", 0.1539, 0.3076, 0.6025], ["N", "2i", 0.188, 0.1732, 0.2285], ["N", "2i", 0.2524, 0.0436, 0.5001], ["Br", "2i", 0.3453, 0.6329, 0.8025]], "relaxed_in": "r²SCAN+rVV10", "starting_structure": "a measured one from the Crystallography Open Database"}, "values": {"r²SCAN_gap_without_the_coupling_eV": 2.66, "r²SCAN_gap_with_the_coupling_eV": 2.58, "valence_top_at": "Γ", "conduction_bottom_at": "Γ", "valence_spin_splitting_meV": 0, "valence_spin_splitting_coefficient_α_eV_Å": 0, "conduction_spin_splitting_meV": 0, "conduction_spin_splitting_coefficient_α_eV_Å": 0}, "ground_state": {"method": "r²SCAN+rVV10", "program": "dft", "energy_above_hull_meV_per_atom": 216, "magnetic_order": "none"}, "notes_on_the_results": {"notes": ["Without the coupling, neither edge is a threefold level that lies clear of the other bands, so no split-off energy is given.", "The remaining notes are on the crystal's structure and ground state.", "Its volume ends 6% smaller than in the measured structure from which it began. The calculation leaves out thermal and zero-point expansion."]}, "run_times": {"this_property": ["r²SCAN single point, 2 runs (36 atoms): 8 s (36 k-points) and 12 s (120 k-points) on 16 vCPUs (AMD EPYC).", "r²SCAN single point with band energies, 2 runs (36 atoms, 36 k-points): 6 s (bands at 7 k-points) and 10 s (bands at 124 k-points) on 16 vCPUs (AMD EPYC).", "r²SCAN+SOC single point with band energies (36 atoms, 36 k-points, with a search for the band edges over many further k-points): 21 s on 16 vCPUs (AMD EPYC).", "Together these used 15 vCPU-minutes."]}}